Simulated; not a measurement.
{"formula": "RbNa2BO3", "space_group": "Pmmn", "property": "Seebeck coefficient against doping and temperature", "of": {"carriers": "electrons"}, "method": {"name": "Boltzmann equation at a constant relaxation time, on r²SCAN's bands with spin–orbit coupling", "program": "The DFT code and BoltzTraP2 26.3.1", "known_error": "In our only tests with gaps over 1 eV in r²SCAN, on three oxides and TiCoSb, whose gaps reach 2.2 eV, it fell short of all 14 measured coefficients, typically by a third."}, "notes": ["BoltzTraP2 interpolated the bands from 146 k-points that symmetry leaves distinct, and misses further points near the edges by about 1 meV.", "Each mass is that of one parabolic band with as many electrons and the same conductivity or Seebeck coefficient.", "The values without an axis are for grains of all orientations side by side.", "While one sign of carrier conducts, the coefficient depends on how the relaxation time changes with energy, and not on its length. The second set of values has scattering in proportion to the density of states, which in doped crystals missed measurements by more, nearly always falling short, and sometimes had the wrong sign.", "The highest power factor is sought among the dopings of 10¹⁷ to 10²¹ per cm³ that give the coefficient the carriers' own sign, and leave the Fermi level within 0.5 eV of the gap.", "Doping only moves the Fermi level in the static crystal's bands, which is crude at 10²¹ per cm³. Phonon drag and polarons are left out, and whether the crystal can be so doped or so heated isn't calculated.", "The remaining notes are on the crystal's structure and ground state.", "The gap in r²SCAN is typically 20 to 30% too narrow, by our tests."], "caution": "Some of these results are doubtful; see the notes after them.", "structure": {"origin_choice": 2, "cell": {"a": 5.668, "b": 6.084, "c": 5.526}, "sites": [["Rb", "2a", 0.25, 0.25, 0.1104], ["Na", "4e", 0.25, 0.5187, 0.6343], ["B", "2b", 0.25, 0.75, 0.2133], ["O", "2b", 0.25, 0.75, 0.9639], ["O", "4f", 0.5398, 0.25, 0.655]], "relaxed_in": "r²SCAN", "starting_structure": "a measured one from the Crystallography Open Database"}, "values": {"net_doping_per_cm3": [1e+18, 1e+19, 1e+20, 1e+21], "seebeck_coefficient_microvolt_per_K": {"300 K": [-396, -206, -65, null], "600 K": [-486, -291, -119, null], "900 K": [-539, -343, -160, null]}, "seebeck_coefficient_with_scattering_by_density_of_states_microvolt_per_K": {"300 K": [-347, -163, -42, null], "600 K": [-437, -244, -83, null], "900 K": [-490, -294, -118, null]}, "seebeck_coefficient_by_axis_microvolt_per_K": {"a": {"300 K": [-395, -205, -64, null], "600 K": [-485, -290, -118, null], "900 K": [-538, -341, -158, null]}, "b": {"300 K": [-396, -206, -65, null], "600 K": [-487, -292, -120, null], "900 K": [-541, -344, -161, null]}, "c": {"300 K": [-395, -206, -64, null], "600 K": [-486, -290, -118, null], "900 K": [-539, -342, -160, null]}}, "conductivity_over_relaxation_time_1e18_per_ohm_m_s": {"300 K": [0.06, 0.6, 5.8, null], "600 K": [0.059, 0.59, 5.7, null], "900 K": [0.057, 0.57, 5.6, null]}, "conductivity_over_relaxation_time_by_axis_1e18_per_ohm_m_s": {"a": {"300 K": [0.051, 0.51, 4.9, null], "600 K": [0.05, 0.49, 4.8, null], "900 K": [0.048, 0.48, 4.7, null]}, "b": {"300 K": [0.074, 0.74, 7.2, null], "600 K": [0.073, 0.73, 7.1, null], "900 K": [0.072, 0.71, 7.0, null]}, "c": {"300 K": [0.055, 0.55, 5.3, null], "600 K": [0.054, 0.53, 5.2, null], "900 K": [0.052, 0.52, 5.1, null]}}, "fermi_level_above_the_conduction_band_bottom_eV": {"300 K": [-0.05, 0.02, 0.16, null], "600 K": [-0.16, -0.04, 0.15, null], "900 K": [-0.29, -0.11, 0.12, null]}, "conductivity_mass_in_electron_masses": {"300 K": [0.47, 0.47, 0.49, null], "600 K": [0.48, 0.48, 0.5, null], "900 K": [0.49, 0.49, 0.5, null]}, "seebeck_mass_in_electron_masses": {"300 K": [0.47, 0.47, 0.48, null], "600 K": [0.47, 0.47, 0.48, null], "900 K": [0.48, 0.48, 0.48, null]}, "highest_power_factor_over_relaxation_time_1e10_W_per_m_K2_s": {"300 K": 2.9, "600 K": 8.0, "900 K": 15}, "doping_at_that_power_factor_per_cm3": {"300 K": 3e+19, "600 K": 8e+19, "900 K": 1e+20}, "seebeck_coefficient_at_that_power_factor_microvolt_per_K": {"300 K": -129, "600 K": -131, "900 K": -134}, "gap_of_these_bands_eV": 3.84}, "ground_state": {"method": "r²SCAN", "program": "dft", "energy_above_hull_meV_per_atom": 0, "magnetic_order": "none"}, "notes_on_the_results": {"notes": ["The bands have a gap of 3.84 eV, against a gap of 3.84 eV without spin–orbit coupling.", "Within 0.3 eV of their bottom, the conduction bands have minima at Γ (one valley).", "A null Seebeck coefficient at one doping is where the Fermi level would lie over 0.5 eV beyond the gap, which wasn't calculated."]}, "run_times": {"this_property": ["r²SCAN+SOC single point with band energies, 3 runs (14 atoms, 54 k-points): from 9 s (bands at 45 k-points) to 15 s (bands at 110 k-points) on 16 vCPUs, summing to 35 s.", "BoltzTraP2, band interpolation and Boltzmann transport (14 atoms, 6 bands, 146 irreducible k-points): 4 s on 4 vCPUs (AMD EPYC).", "BoltzTraP2, band interpolation and search for valleys (14 atoms, 6 bands, 146 irreducible k-points): 2 s on 4 vCPUs (AMD EPYC).", "Together these used 9.7 vCPU-minutes."]}}